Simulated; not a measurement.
{"formula": "Ba2Sr2Pt3", "space_group": "C2/m", "property": "orbital make-up of the electronic states", "method": {"name": "r²SCAN, with Löwdin's projections of the states", "program": "our DFT code", "known_error": "In our tests on 61 crystals, our DFT code and VASP agreed within 0.05 eV on a centre and 1 point on a share nine times in ten, but another choice of orbitals often changes a share by 10 to 60% of itself, and typically moves a centre by 0.1 eV, or by 0.3 for an early metal's d and 0.7 for a metal's p."}, "notes": ["Our DFT code projects the states on free atoms' orbitals, made orthogonal by Löwdin's method, and our own script averages over energy, so counts and shares are approximate.", "A shell's centre is the mean energy of the middle 80% of its filled states, over all its element's atoms, and its marks are the means around their 10% and 90% points. Its count includes its share of the bonds, so a formally empty shell has one too.", "Energies are from the Fermi level, and states are counted down to −12 eV, or −17 for Ba 5p. A shell may have gaps between its marks, so its centre is a mean and needn't be a level. Weight in a distant band can pull a mark far out, and the centre too.", "Densities of states are of both spins, and are converged to about 5%, except beside narrow peaks and in dips. Those at the Fermi level are averaged over about 0.1 eV, so beside a steep edge they take in its tail.", "The rest of the states lies in shells that aren't named, such as most elements' outer s, or in no orbital, as between the atoms. Most metals' empty p shells aren't projected on, so their neighbours' counts and shares take in part of that weight.", "The empty d shells of Ba and Sr are projected on for the shares, and not for the counts.", "The d shells of Ba and Sr are wide enough to take in part of the neighbours' states, so their weight at the Fermi level can be too high.", "These states are calculated without spin–orbit coupling, which would split Ba 5p and Pt 5d."], "structure": {"cell": {"a": 15.996, "b": 4.872, "c": 5.897, "beta": 105.29}, "sites": [["Ba", "4i", 0.3609, 0, 0.9256], ["Sr", "4i", 0.114, 0, 0.5511], ["Pt", "2a", 0, 0, 0], ["Pt", "4i", 0.2702, 0, 0.3561]], "relaxed_in": "r²SCAN", "starting_structure": "a calculated one from the Alexandria database"}, "values": {"filled_shells": {"Ba 5p": {"electrons_per_atom": 6.0, "centre_eV": -13.68, "lower_mark_eV": -13.8, "upper_mark_eV": -13.5}, "Pt 5d": {"electrons_per_atom": 9.5, "centre_eV": -2.58, "lower_mark_eV": -3.3, "upper_mark_eV": -1.9}}, "states_at_the_fermi_level_per_eV_per_atom": 0.38, "mean_states_per_eV_per_atom_in_ranges_from_the_fermi_level": {"−1.5 to 0 eV": 0.3, "−0.3 to 0 eV": 0.33, "0 to 0.3 eV": 0.4, "0 to 1.5 eV": 0.65}, "shares_at_the_fermi_level_percent": {"Sr 4d": 32, "Ba 5d": 25, "Pt 5d": 8, "the rest": 35}, "states_at_the_fermi_level_per_eV_per_atom_of_its_element": {"Ba 5d": 0.33, "Sr 4d": 0.42, "Pt 5d": 0.072}}, "ground_state": {"method": "r²SCAN", "program": "our DFT code", "energy_above_hull_meV_per_atom": 84, "magnetic_order": "none"}, "notes_on_the_results": {"notes": ["Within 1.5 eV of the Fermi level the density of states, per eV and atom and averaged over about 0.1 eV, is highest (0.99) at −1.45 eV. Unaveraged, it is under 0.002, as in a gap or a very light band, from about −1.32 to −1.02 eV."]}, "run_times": {"this_property": ["Our DFT code, r²SCAN single point with density of states, 2 runs (7 atoms, 384 k-points, 2,352-point k-mesh for the density of states): 72 to 89 s each on 16 vCPUs (Intel Xeon).", "Of these, the runs added for the analysis of the shells (methods run: r²SCAN) used 24 vCPU-minutes.", "Of these, the runs added for the analysis of the Fermi level (methods run: r²SCAN) used 19 vCPU-minutes.", "A calculation may also rest on runs that weren't added for it."]}}